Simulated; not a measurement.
{"formula": "AuSn2", "space_group": "I4/mcm", "property": "orbital make-up of the electronic states", "method": {"name": "r²SCAN, with Löwdin's projections of the states", "program": "our DFT code", "known_error": "In our tests on 61 crystals, our DFT code and VASP agreed within 0.05 eV on a centre and 1 point on a share nine times in ten, but another choice of orbitals often changes a share by 10 to 60% of itself, and typically moves a centre by 0.1 eV, or by 0.3 for an early metal's d and 0.7 for a metal's p."}, "notes": ["Our DFT code projects the states on free atoms' orbitals, made orthogonal by Löwdin's method, and our own script averages over energy, so counts and shares are approximate.", "A shell's centre is the mean energy of the middle 80% of its filled states, over all its element's atoms, and its marks are the means around their 10% and 90% points. Its count includes its share of the bonds, so a formally empty shell has one too.", "Energies are from the Fermi level, and states are counted down to −12 eV, or −17 for Sn 5s and Sn 5p. A shell may have gaps between its marks, so its centre is a mean and needn't be a level. Weight in a distant band can pull a mark far out, and the centre too.", "Densities of states are of both spins, and are converged to about 5%, except beside narrow peaks and in dips. Those at the Fermi level are averaged over about 0.1 eV, so beside a steep edge they take in its tail.", "The rest of the states lies in shells that aren't named, such as most elements' outer s, or in no orbital, as between the atoms. Most metals' empty p shells aren't projected on, so their neighbours' counts and shares take in part of that weight.", "These states are calculated without spin–orbit coupling, which would split Au 5d and Sn 5p.", "The remaining notes are on the crystal's structure and ground state.", "r²SCAN puts grey tin, the reference for Sn, about 0.1 eV per atom too far below white tin, the metal (against the real difference in Mehl et al., arXiv:2010.07168). So a metal's formation energy can be about 0.1 eV too high for each Sn atom, as our fit to measured intermetallics also finds, with a wide scatter. That changes its energy above the hull only where elemental Sn is a competing phase."], "values": {"filled_shells": {"Au 5d": {"electrons_per_atom": 9.6, "centre_eV": -5.04, "lower_mark_eV": -6.3, "upper_mark_eV": -3.5}, "Sn 5s": {"electrons_per_atom": 1.7, "centre_eV": -6.77, "lower_mark_eV": -9.9, "upper_mark_eV": -1.7}, "Sn 5p": {"electrons_per_atom": 2.4, "centre_eV": -3.56, "lower_mark_eV": -8.1, "upper_mark_eV": -0.6}}, "states_at_the_fermi_level_per_eV_per_atom": 0.35, "mean_states_per_eV_per_atom_in_ranges_from_the_fermi_level": {"−1.5 to 0 eV": 0.44, "−0.3 to 0 eV": 0.37, "0 to 0.3 eV": 0.35, "0 to 1.5 eV": 0.44}, "shares_at_the_fermi_level_percent": {"Sn 5p": 64, "Sn 5s": 14, "Au 5d": 8, "the rest": 14}, "states_at_the_fermi_level_per_eV_per_atom_of_its_element": {"Au 5d": 0.081, "Sn 5s": 0.076, "Sn 5p": 0.34}}, "structure": {"cell": {"a": 6.607, "c": 6.584}, "sites": [["Au", "4a", 0, 0, 0.25], ["Sn", "8h", 0.1634, 0.6634, 0]], "relaxed_in": "r²SCAN", "starting_structure": "a guess, made by putting other elements into another crystal's structure, and relaxing or resizing it with learned potentials"}, "ground_state": {"method": "r²SCAN", "program": "our DFT code", "energy_above_hull_meV_per_atom": 139, "magnetic_order": "none"}, "notes_on_the_results": {"notes": ["Within 1.5 eV of the Fermi level the density of states, per eV and atom and averaged over about 0.1 eV, is highest (0.52) at +1.35 eV. Within 1.5 eV of the Fermi level it is lowest (0.35) at the Fermi level.", "The remaining notes are on the crystal's structure and ground state.", "Another structure of this formula, a measured one (COD 7209398) in space group Pbca, lies 131 meV per atom below the crystal."]}, "run_times": {"this_property": ["Our DFT code, r²SCAN single point with density of states (6 atoms, 8×8×8 k-mesh, 14×14×14 k-mesh for the density of states): 7 s on 16 vCPUs (AMD EPYC)."]}}